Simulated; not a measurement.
{"formula": "SnIr3Te5", "space_group": "P2/m", "property": "electric field gradients and quadrupole couplings", "method": {"name": "r²SCAN", "program": "dft", "known_error": "These runs use's own PAW data, which differ from the ground state's."}, "notes": ["The gradients are for atoms at rest. Vzz is the tensor's principal value of largest size. A coupling is the size of eQVzz/h, for the isotope's tabulated quadrupole moment Q (Stone, IAEA, INDC(NDS)-0833, 2021). A site's number counts its element's sites in the structure's order.", "Spin–orbit coupling is left out, which can move the gradients at and beside Sn, Ir and Te. In our tests it moved some heavy elements' by next to nothing, and Bi's in Bi₂Se₃ by over half."], "caution": "Some of these results are doubtful; see the notes after them.", "values": {"sites": {"Sn": {"Vzz_1e21_V_per_m2": 27.3, "asymmetry": 0.1}, "Ir1": {"Vzz_1e21_V_per_m2": -12.0, "asymmetry": 0.63, "Vzz_axis": "along b", "isotope": "191Ir", "quadrupole_coupling_size_MHz": 238, "highest_NQR_line_MHz": 126}, "Ir2": {"Vzz_1e21_V_per_m2": -7.13, "asymmetry": 0.58, "Vzz_axis": "along b", "isotope": "191Ir", "quadrupole_coupling_size_MHz": 141, "highest_NQR_line_MHz": 74.2}, "Ir3": {"Vzz_1e21_V_per_m2": 5.08, "asymmetry": 0.14, "Vzz_axis": "at 51° to its shortest bond (to Te)", "isotope": "191Ir", "quadrupole_coupling_size_MHz": 100, "highest_NQR_line_MHz": 50.3}, "Ir4": {"Vzz_1e21_V_per_m2": 11.1, "asymmetry": 0.95, "Vzz_axis": "towards a neighbouring Te", "isotope": "191Ir", "quadrupole_coupling_size_MHz": 219, "highest_NQR_line_MHz": 125}, "Te1": {"Vzz_1e21_V_per_m2": -32.6, "asymmetry": 0.9}, "Te2": {"Vzz_1e21_V_per_m2": -13.4, "asymmetry": 0.7}, "Te3": {"Vzz_1e21_V_per_m2": 15.8, "asymmetry": 0.32}, "Te4": {"Vzz_1e21_V_per_m2": 22.6, "asymmetry": 0.51}, "Te5": {"Vzz_1e21_V_per_m2": 18.9, "asymmetry": 0.39}}}, "structure": {"cell": {"a": 6.453, "b": 4.08, "c": 16.243, "beta": 91.05}, "sites": [["Sn", "2m", 0.3557, 0, 0.2567], ["Ir", "1a", 0, 0, 0], ["Ir", "1h", 0.5, 0.5, 0.5], ["Ir", "2m", 0.0071, 0, 0.663], ["Ir", "2n", 0.4981, 0.5, 0.1655], ["Te", "2m", 0.367, 0, 0.9266], ["Te", "2m", 0.3813, 0, 0.5953], ["Te", "2n", 0.1307, 0.5, 0.0947], ["Te", "2n", 0.1318, 0.5, 0.4257], ["Te", "2n", 0.1409, 0.5, 0.7564]], "relaxed_in": "r²SCAN", "starting_structure": "a calculated one from the Alexandria database"}, "ground_state": {"method": "r²SCAN", "program": "dft", "energy_above_hull_meV_per_atom": 12, "magnetic_order": "none"}, "notes_on_the_results": {"notes": ["At Ir3, a coarser mesh of k-points changes the gradient by 7%.", "By Löwdin's projections in the DFT code, Ir1's d orbitals hold 8.17 electrons, and dxy + dx²−y² − (dxz + dyz)/2 − dz² is −0.06, with z along the axis of Vzz; Ir2's d orbitals hold 8.16 electrons, and dxy + dx²−y² − (dxz + dyz)/2 − dz² is +0.01, with z along the axis of Vzz; Ir4's d orbitals hold 8.19 electrons, and dxy + dx²−y² − (dxz + dyz)/2 − dz² is +0.15, with z along the axis of Vzz. These counts move charge from anions to cations, so they compare only between sites with like neighbours, and to about 0.03 electron. A positive imbalance makes Vzz more positive, but uneven p orbitals, which aren't counted, often outweigh it.", "The gradient at Ir1, Ir2, Ir3 and Ir4 is less sure than the known error says.", "At Sn, Te1, Te2, Te3, Te4 and Te5, a coarser mesh of k-points may change the gradient by up to a quarter, or by 0.04 × 10²¹ V/m² where it is small.", "Where the asymmetry is near 1, Vzz's sign and axis say little."]}, "run_times": {"this_property": ["r²SCAN single point with electric field gradients (18 atoms, 432 k-points): 61 s on 16 vCPUs (Intel Xeon).", "r²SCAN single point with electric field gradients on a coarser k-mesh as a check (18 atoms, 216 k-points): 3.7 min on 4 vCPUs (Intel Xeon).", "r²SCAN single point (18 atoms, 216 k-points): 57 s on 16 vCPUs (Intel Xeon).", "Together these used 46 vCPU-minutes."]}}